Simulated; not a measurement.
{"formula": "Li2Np3PuS6", "space_group": "C2/m", "property": "relaxed structure and formation energy", "method": {"name": "r²SCAN", "program": "dft", "known_error": "On compounds of Pa to Cm in our tests, with or without rVV10, it missed over 50 measured formation enthalpies by 0.07 to 0.08 eV per atom and 147 volumes by 2.2% on average."}, "notes": ["A learned potential took the relaxation's first steps, and DFT finished it. No distortion of lower symmetry was looked for, except any that an order of spins or orbitals brings, so the crystal may be unstable against one.", "The values with spin–orbit coupling rest on a further run, with no atom moved and the spins started along c. All the others leave it out. With Pa to Cm we haven't tested the coupling's effect on the formation energy against measurement, and it can differ much between functionals and between programs.", "The hull is built from a list of measured and predicted phases of these elements, in the same method. Most of those were relaxed by a learned potential and then loosely by DFT, which in a few left the potential's cell as it was.", "In our tests the cohesive energies of Th to Cm missed by up to 1 eV per atom.", "The density takes Pu's mass number as 244.", "The states at the Fermi level are averaged over about 0.1 eV.", "A label such as Np1 counts that element's sites, in the structure's order.", "Our list of phases has no other structure of this formula, so none was compared.", "A partly filled 5f shell has several states in r²SCAN, and a calculation can end in one that is up to 0.1 eV per atom above the lowest, with another gap and another ranking of the magnetic orders. In our tests, r²SCAN's volumes for metals with moments on uranium, plutonium or americium ran from 6% too small to 15% too large.", "The moments on neptunium and plutonium are the spins alone, without the orbital moment, which opposes the spin and is usually as large or larger. The real moments on neptunium and plutonium, and their order, may be quite different, and in many such metals they vanish. With five 5f electrons plutonium's real moment is about 1 μB at most, and with six it is zero, so a larger spin here doesn't mean a larger real moment.", "Neptunium and plutonium have no stable isotopes, so this crystal is radioactive.", "DFT can miss strong correlation in the 5f bands of neptunium and plutonium, so the real states at the Fermi level may be quite different.", "r²SCAN can give a metal moments that are too large, or that the real one lacks, and can choose the wrong order."], "caution": "Some of these results are doubtful; see the notes after them.", "values": {"formation_energy_eV_per_atom": -1.961, "energy_above_hull_meV_per_atom": 34, "cohesive_energy_eV_per_atom": 5.06, "band_gap_eV": 0.0, "states_at_fermi_level_per_eV_per_atom": 0.27, "unenhanced_sommerfeld_coefficient_mJ_per_K2_per_mol_of_atoms": 0.64, "density_g_per_cm3": 7.24, "volume_Å3_per_atom": 22.19, "magnetic_order": "ferromagnetic", "kind_of_order_is_decided_in_this_method": false, "net_moment_μB_per_formula_unit": 18.4, "formation_energy_with_spin_orbit_eV_per_atom": -1.894, "band_gap_with_spin_orbit_eV": 0.0, "states_at_fermi_level_with_spin_orbit_per_eV_per_atom": 0.26, "dimensions_of_bonding": 3, "is_polar": false, "nearest_neighbours_Å": {"Li–S": 2.63, "Np–S": 2.79, "Pu–S": 2.8}, "neighbours": {"Li": "6 S at 2.63 to 2.95 Å [LiS₆ octahedron, uneven bonds, angles 85 to 95°]", "Np1 and Np2": "6 S at 2.79 to 2.86 Å [NpS₆ octahedron]", "Pu": "6 S (4 at 2.80 and 2 at 2.84 Å) [PuS₆ octahedron]", "S1": "3 Li (1 at 2.63 and 2 at 2.69 Å) and 3 Np (2 at 2.81 and 1 at 2.84 Å)", "S2": "3 Np (1 at 2.79 and 2 at 2.86 Å), 1 Pu at 2.84 Å and 2 Li at 2.87 Å", "S3": "2 Pu at 2.80 Å, 3 Np (2 at 2.81 and 1 at 2.86 Å) and 1 Li at 2.95 Å"}, "shortest_distances_of_other_pairs_Å": {"Li–Li": 3.67, "Li–Np": 3.8, "Np–Pu": 3.96, "Np–Np": 3.98, "Pu–Pu": 3.98}, "lowest_mixture_of_other_formulas": [{"formula": "Np2S3", "space_group": "Pnma", "share_of_atoms": 0.417, "formation_energy_eV_per_atom": -2.181, "structure_is_from": "the Materials Project"}, {"formula": "Li2S", "space_group": "Fm-3m", "share_of_atoms": 0.25, "formation_energy_eV_per_atom": -1.511, "structure_is_from": "the Materials Project"}, {"formula": "NpS", "space_group": "Fm-3m", "share_of_atoms": 0.167, "formation_energy_eV_per_atom": -2.067, "structure_is_from": "the Materials Project"}, {"formula": "PuS", "space_group": "R-3m", "share_of_atoms": 0.167, "formation_energy_eV_per_atom": -2.183, "structure_is_from": "the Materials Project"}], "energy_above_that_mixture_meV_per_atom": 34}, "structure": {"cell": {"a": 17.296, "b": 3.982, "c": 7.911, "beta": 102.16}, "sites": [["Li", "4i", 0.3238, 0, 0.1487], ["Np", "2a", 0, 0, 0], ["Np", "4i", 0.3328, 0, 0.6732], ["Pu", "2c", 0, 0, 0.5], ["S", "4i", 0.1681, 0, 0.076], ["S", "4i", 0.1679, 0, 0.5859], ["S", "4i", 0.4981, 0, 0.2504]], "relaxed_in": "r²SCAN", "before_relaxation": {"source": "a calculated one from the Alexandria database", "left_out_as_compressed": true, "compared_with": "the relaxed cell, which is over 3% larger"}}, "notes_on_the_results": {"notes": ["Another state ties with parallel spins, which are shown by convention.", "Through its 6 S, Li shares edges with 4 Li, 6 Np and 2 Pu, and corners with 6 Np. Through its 6 S, Np1 shares edges with 4 Li, 6 Np and 2 Pu, and corners with 2 Li and 4 Pu. Through its 6 S, Np2 shares edges with 4 Li, 6 Np and 2 Pu, and corners with 5 Li and 1 Pu. Through its 6 S, Pu shares edges with 4 Li, 6 Np and 2 Pu, and corners with 6 Np.", "The formation energy is relative to bcc Li, α-Np, distorted δ-Pu (not its usual form, antiferromagnetic in r²SCAN, unlike the real metal) and orthorhombic S₈.", "The magnetic order is undecided, since the lowest states are too close to rank with confidence."]}, "run_times": {"relaxation_and_ground_state": ["The learned potential PET-OMat, first guess at the structure, which DFT may not use (12 atoms): 8 s on 4 vCPUs (AMD EPYC).", "r²SCAN single point (12 atoms, 36 k-points, spin-polarised): 2.4 min on 4 vCPUs (Intel Xeon).", "r²SCAN single point, 18 runs (spin-polarised): from 33 s (12 atoms, 144 k-points, light settings) to 23 min (24 atoms, 168 k-points) on 16 vCPUs, summing to 1.7 h.", "r²SCAN single point, 3 runs (spin-polarised): from 21 min (24 atoms, 192 k-points) to 91 min (48 atoms, 60 k-points, light settings) on 32 vCPUs, summing to 3.2 h.", "r²SCAN relaxation (12 atoms, 160 k-points, spin-polarised, 8 steps): 6.8 min on 16 vCPUs (Intel Xeon).", "r²SCAN relaxation, 4 runs (spin-polarised): from 12 min (24 atoms, 80 k-points, 5 steps) to 71 min (48 atoms, 45 k-points, 6 steps) on 32 vCPUs, summing to 2.3 h.", "r²SCAN single point, with its SCF unconverged, 2 runs (spin-polarised): 5.1 min (48 atoms, 60 k-points, light settings) and 10 min (24 atoms, 192 k-points) on 16 vCPUs.", "r²SCAN single point, with its SCF unconverged (48 atoms, 140 k-points, spin-polarised): 8.4 min on 32 vCPUs (AMD EPYC).", "r²SCAN relaxation, with its SCF unconverged, 4 runs (spin-polarised): from 2.9 min (24 atoms, 80 k-points) to 18 min (48 atoms, 45 k-points) on 16 vCPUs (Intel Xeon), summing to 30 min.", "r²SCAN single point with band energies (12 atoms, 560 k-points, bands at 282 k-points, spin-polarised): 5.6 min on 16 vCPUs (Intel Xeon).", "r²SCAN single point with density of states (12 atoms, 80 k-points, 640-point k-mesh for the density of states, spin-polarised): 73 s on 16 vCPUs (Intel Xeon).", "r²SCAN+SOC single point with density of states (12 atoms, 80 k-points, 640-point k-mesh for the density of states): 16 min on 16 vCPUs (Intel Xeon).", "Together these used 227 vCPU-hours."]}}